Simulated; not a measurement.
{"formula": "ScVP", "space_group": "Pnma", "property": "magnetic moments under pressure", "method": {"name": "r²SCAN, from cells of slightly less and more volume with the shape and atoms relaxed, at 0 K", "program": "dft", "known_error": "In our tests of r²SCAN on three strongly magnetic metals, the net moment's fall with pressure was within 12% of the measured one in two of them, but three times too small in YFe₂, and in 29 crystals whose d ln m/d ln V was 1 or more, another meta-GGA found no magnetic order in half, and typically differed by a factor of two in the rest."}, "caution": "The crystal's structure or ground state is in some doubt; see the notes after the results.", "structure": {"cell": {"a": 6.616, "b": 3.512, "c": 7.844}, "sites": [["Sc", "4c", 0.0443, 0.25, 0.1647], ["V", "4c", 0.1233, 0.25, 0.5525], ["P", "4c", 0.2594, 0.25, 0.8607]], "relaxed_in": "r²SCAN", "starting_structure": "a calculated one from the Open Quantum Materials Database"}, "values": {"log_moment_slope_with_log_volume": null, "hydrostatic_bulk_modulus_GPa": 136}, "ground_state": {"method": "r²SCAN", "program": "dft", "energy_above_hull_meV_per_atom": 8, "magnetic_order": "antiferromagnetic", "kind_of_order_is_decided_in_this_method": false}, "notes_on_the_results": {"notes": ["With 2% less and more volume (steps of 0.02 in ln V), and the shape and atoms relaxed, in the same magnetic order, the pressure changes by +2.92 and −2.53 GPa, which is a bulk modulus of 136 GPa. Each 1% of volume changes a by 0.29%, b by 0.41% and c by 0.31%.", "The moments are lost when squeezed, so no slope is given. From the squeezed cell to the stretched one, the integral of the spin density's size is 0.000, 0.154 and 0.254 μB per atom.", "The remaining notes are on the crystal's structure and ground state.", "The crystal lies 8 meV per atom above another structure of this formula, one from Alexandria in space group P4/nmm.", "The magnetic order is undecided, since the lowest states are too close to rank with confidence. Only some starts reach its moments, and DFT often gives such a metal moments that the real one lacks, so this one's may not be real."]}, "run_times": {"this_property": ["r²SCAN relaxation in a fixed cell, 10 runs (12 atoms, 480 k-points, spin-polarised): from 36 s (1 step) to 1.8 min (3 steps) on 16 vCPUs, summing to 13 min."]}}